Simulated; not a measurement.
{"formula": "SrAuGa2Ge", "space_group": "Imm2", "property": "Mössbauer parameters", "of": {"nucleus": "197Au"}, "method": {"name": "r²SCAN", "program": "dft", "known_error": "Those of linear gold(I) were 11 to 38% too small, and those of square-planar gold(III) up to 1.9 mm/s off, most of all where the measured one is near zero."}, "notes": ["Spin–orbit coupling is left out, which can move the gradients at and beside Au. In our tests it moved some heavy elements' by next to nothing, and Bi's in Bi₂Se₃ by over half.", "Where the asymmetry is near 1, the signs and Vzz's axis say little.", "The line was fitted to shifts from −1.47 to +2.45 mm/s, so one outside that range may be further off."], "values": {"sites": {"Au": {"isomer_shift_mm_per_s": null, "quadrupole_splitting_mm_per_s": -0.79, "Vzz_1e21_V_per_m2": -6.63, "asymmetry": 0.87, "Vzz_axis": "along c (towards a neighbouring Ga)"}}}, "structure": {"cell": {"a": 4.42, "b": 4.508, "c": 10.748}, "sites": [["Sr", "2a", 0, 0, 0], ["Au", "2a", 0, 0, 0.3772], ["Ga", "2a", 0, 0, 0.6136], ["Ga", "2b", 0, 0.5, 0.7475], ["Ge", "2b", 0, 0.5, 0.249]], "relaxed_in": "r²SCAN", "starting_structure": "a calculated one from the Alexandria database"}, "ground_state": {"method": "r²SCAN", "program": "dft", "energy_above_hull_meV_per_atom": 25, "magnetic_order": "none"}, "notes_on_the_results": {"notes": ["The parameters are for atoms at rest. Velocities are for the γ ray of 77.3 keV. The splitting has the sign of eQVzz, for the ground level's tabulated quadrupole moment Q of +547 mb (Stone, IAEA, INDC(NDS)-0833, 2021).", "At Au the isomer shift comes out as +3.84 mm/s.", "At Au, a coarser mesh of k-points changes the quadrupole splitting by 0.07 mm/s.", "By Löwdin's projections in the DFT code, Au's d orbitals hold 9.54 electrons, and dxy + dx²−y² − (dxz + dyz)/2 − dz² is −0.01, with z along the axis of Vzz. These counts move charge from anions to cations, so they compare only between sites with like neighbours, and to about 0.03 electron. A positive imbalance makes Vzz more positive, but uneven p orbitals, which aren't counted, often outweigh it.", "The isomer shift is against a source in Pt, from the density at the nucleus by a straight line that is fitted to the measured shifts of 12 sites. It misses those by nearly a fifth of their range, so the shift isn't given as a value."]}, "run_times": {"this_property": ["r²SCAN single point with electric field gradients (5 atoms, 3,840 k-points): 1.9 min on 4 vCPUs (Intel Xeon).", "r²SCAN single point with electric field gradients on a coarser k-mesh as a check (5 atoms, 1,728 k-points): 67 s on 4 vCPUs (Intel Xeon).", "r²SCAN single point (5 atoms, 864 k-points): 39 s on 4 vCPUs (AMD EPYC).", "Together these used 15 vCPU-minutes."]}}